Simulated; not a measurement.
{"formula": "Zr5Sn3N", "space_group": "P6_3/mcm", "property": "surface energy and work function", "of": {"face": "(1 0 -1 1)", "terminations": ["half a plane of ZrSn, with ZrSn at 0.40 Å and ZrSn at 0.81 Å beneath it as cut", "half a plane of ZrSn, with Zr at 0.60 Å beneath it as cut"]}, "method": {"name": "r²SCAN on a slab", "program": "dft", "known_error": "In our r²SCAN tests, work functions were 0.2 eV too low on average and up to 0.7 (37 faces of 16 crystals), and five elements' mean surface energies within 21% of measurement; compounds' are untested."}, "notes": ["The surface stress is rough: in our test on one face of a metal, it went from 0.8 to 1.9 N/m with the mesh and the thickness.", "The cut leaves half of one plane on each side, and a face that ends in a whole plane can have very different values.", "The cut breaks 22.8 Zr–Zr (2.89 to 3.69 Å), 22.2 Zr–Sn (2.95 to 3.29 Å), 3.8 Sn–Sn (3.30 Å) and 3.8 Zr–N (2.36 Å) bonds per nm², for the two new faces together.", "The slab's two sides differ, so its energy and stress are their means, and any pair of numbers is in the order of the terminations.", "The slab is bare and stoichiometric. A learned potential (PET-OMat) chose its cut and starting positions, from which r²SCAN relaxed it, with its middle held. A reconstruction may have been missed, and no other thickness was tried.", "The values leave out spin–orbit coupling."], "values": {"mean_surface_energy_J_per_m2": 1.62, "work_function_eV": [3.79, 3.39], "mean_tensile_surface_stress_averaged_over_directions_N_per_m": 1.3, "outer_atoms_move_out_from_slab_middle_A": [{"Sn": 0.0, "Zr": 0.04}, {"Sn": 0.05, "Zr": -0.01}]}, "structure": {"cell": {"a": 8.451, "c": 5.781}, "sites": [["Zr", "4d", "1/3", "2/3", 0], ["Zr", "6g", 0.2205, 0, 0.25], ["Sn", "6g", 0.5946, 0, 0.25], ["N", "2b", 0, 0, 0]], "relaxed_in": "r²SCAN", "starting_structure": "a calculated one from the Materials Project", "slab": {"atoms": 108, "thickness_A": 13.6, "surface_cell": {"a": 10.24, "b": 15.74, "gamma": 78.0}}}, "ground_state": {"method": "r²SCAN", "program": "dft", "energy_above_hull_meV_per_atom": 0, "magnetic_order": "none"}, "notes_on_the_results": {"notes": ["Another cut of this face gives 1.58 J/m², as the mean of its two sides.", "Another cut of this face gives 1.64 J/m²."]}, "run_times": {"this_property": ["The learned potential PET-OMat, first guess at the structure, which DFT may not use (18 atoms): 9 s on 4 vCPUs (Intel Xeon).", "The learned potential PET-OMat, screening and relaxations of candidate slabs, 4 runs (at most 112 atoms): from 67 s (1 face) to 5.2 min (12 faces) on 16 vCPUs (AMD EPYC), summing to 9.0 min.", "r²SCAN relaxation in a fixed cell, 6 runs (cell with vacuum): from 26 s (36 atoms, 25 k-points, 4 steps) to 8.4 min (108 atoms, 12 k-points, 6 steps) on 16 vCPUs, summing to 19 min.", "r²SCAN single point, 12 runs: from 14 s (18 atoms, 588 k-points) to 6.6 min (108 atoms, 24 k-points, cell with vacuum) on 16 vCPUs (AMD EPYC), summing to 24 min.", "Together these used 14 vCPU-hours.", "These runs were for 6 cuts of its faces together."]}}